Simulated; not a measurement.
{"formula": "IrCu", "space_group": "P4/nmm", "property": "relaxed structure and formation energy", "method": {"name": "r²SCAN", "program": "dft", "known_error": "On alloys and other crystals with few anions or none in our tests, it missed measured formation enthalpies by 0.05 eV per atom and volumes by 1.5% on average. Its competing phases and elements may have used any of our builds. Put on one zero, their energies agreed within 0.13 meV per atom in nine of ten, but about one magnetic run in fifty ended in another state."}, "notes": ["A learned potential took the relaxation's first steps, and DFT finished it. No distortion of lower symmetry was looked for, except any that an order of spins or orbitals brings, so the crystal may be unstable against one.", "The values with spin–orbit coupling rest on a further run, with no atom moved. All the others leave it out.", "The hull is built from a list of measured and predicted phases of these elements, in the same method. Most of those were relaxed by a learned potential and then loosely by DFT, which in a few left the potential's cell as it was.", "In our tests the cohesive energies of 22 transition metals missed by 0.4 eV per atom on average, and a compound carries its elements' errors in proportion.", "The states at the Fermi level are averaged over about 0.1 eV.", "The formation energy is relative to fcc Ir and fcc Cu.", "Our list of phases has no other structure of this formula, so none was compared."], "structure": {"origin_choice": 2, "cell": {"a": 2.717, "c": 7.024}, "sites": [["Ir", "2c", 0.25, 0.25, 0.129], ["Cu", "2c", 0.25, 0.25, 0.6128]], "relaxed_in": "r²SCAN", "before_relaxation": {"source": "a calculated one from the Alexandria database", "space_group": "P4/nmm", "origin_choice": 2, "cell": {"a": 2.737, "c": 7.152}, "sites": [["Ir", "2c", 0.25, 0.25, 0.1277], ["Cu", "2c", 0.25, 0.25, 0.6146]]}}, "values": {"formation_energy_eV_per_atom": 0.056, "energy_above_hull_meV_per_atom": 56, "cohesive_energy_eV_per_atom": 5.45, "band_gap_eV": 0.0, "states_at_fermi_level_per_eV_per_atom": 0.65, "unenhanced_sommerfeld_coefficient_mJ_per_K2_per_mol_of_atoms": 1.54, "density_g_per_cm3": 16.38, "volume_Å3_per_atom": 12.96, "magnetic_order": "none", "formation_energy_with_spin_orbit_eV_per_atom": 0.052, "band_gap_with_spin_orbit_eV": 0.0, "states_at_fermi_level_with_spin_orbit_per_eV_per_atom": 0.72, "dimensions_of_bonding": 3, "is_polar": false, "nearest_neighbours_Å": {"Cu–Cu": 2.49, "Ir–Ir": 2.64}, "neighbours": {"Ir": "8 Ir (4 at 2.64 and 4 at 2.72 Å) and 4 Cu at 2.64 Å [cuboctahedron]", "Cu": "8 Cu (4 at 2.49 and 4 at 2.72 Å) and 4 Ir at 2.64 Å [cuboctahedron]"}, "lowest_mixture_of_other_formulas": [{"formula": "Cu", "share_of_atoms": 0.5}, {"formula": "Ir", "share_of_atoms": 0.5}], "energy_above_that_mixture_meV_per_atom": 56}, "notes_on_the_results": {"notes": ["No lower state came from starting with parallel or opposed spins."]}, "run_times": {"relaxation_and_ground_state": ["The learned potential PET-MAD, first guess at the structure, which DFT may not use (4 atoms): 21 s on 4 vCPUs (Intel Xeon).", "r²SCAN single point, 13 runs: from 3 s (4 atoms, 196 k-points, spin-polarised) to 25 s (8 atoms, 300 k-points, spin-polarised, light settings) on 4 vCPUs, summing to 1.8 min.", "r²SCAN relaxation, 2 runs (4 atoms, 5 steps): 13 s (726 k-points) and 31 s (4,046 k-points) on 4 vCPUs.", "r²SCAN single point with band energies (4 atoms, 784 k-points, bands at 355 k-points): 6 s on 4 vCPUs (AMD EPYC 9R45).", "r²SCAN single point with density of states (4 atoms, 3,200 k-points): 11 s on 4 vCPUs (Intel Xeon 6975P-C).", "r²SCAN+SOC single point with density of states (4 atoms, 3,200 k-points): 37 s on 4 vCPUs (Intel Xeon 6975P-C).", "Together these used 15 vCPU-minutes."]}}